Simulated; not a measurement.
{"formula": "BiTi8O7", "space_group": "Cmmm", "property": "surface energy and work function", "of": {"face": "(1 1 0)", "terminations": ["Ti, with Bi at 0.09 Å beneath it as cut", "O, with O at 0.17 Å and Ti at 0.83 Å beneath it as cut"]}, "method": {"name": "r²SCAN on a slab", "program": "dft"}, "notes": ["The slab's two sides differ, so its energy and stress are their means, and any pair of numbers is in the order of the terminations.", "The slab is bare and stoichiometric. A learned potential (PET-OMat) chose its cut and starting positions, from which r²SCAN relaxed it, with its middle held.", "The values leave out spin–orbit coupling.", "The remaining notes are on the crystal's structure and ground state.", "Without a U, r²SCAN can turn an insulating oxide or halide with moments into a metal."], "caution": "Some of these results are doubtful; see the notes after them.", "structure": {"cell": {"a": 7.791, "b": 16.872, "c": 3.02}, "sites": [["Bi", "2a", 0, 0, 0], ["Ti", "4h", 0.328, 0, 0.5], ["Ti", "4j", 0, 0.2957, 0.5], ["Ti", "8p", 0.1841, 0.1713, 0], ["O", "2b", 0.5, 0, 0], ["O", "4j", 0, 0.1778, 0.5], ["O", "8q", 0.1777, 0.3795, 0.5]], "relaxed_in": "r²SCAN", "starting_structure": "a calculated one from the Materials Project", "slab": {"atoms": 32, "thickness_A": 14.1, "surface_cell": {"a": 3.02, "b": 9.29, "gamma": 90.0}}}, "values": {"mean_surface_energy_J_per_m2": null, "work_function_eV": null}, "ground_state": {"method": "r²SCAN", "program": "dft", "energy_above_hull_meV_per_atom": 29, "magnetic_order": "ferromagnetic", "kind_of_order_is_decided_in_this_method": false}, "notes_on_the_results": {"notes": ["The slab, or the cell that it's set against, may not have kept the crystal's state of spins and orbitals. So its figures are unreliable, and none is given as a value.", "The cut breaks 17.8 Ti–Ti (2.87 to 2.96 Å), 14.3 Ti–O (2.04 to 2.09 Å) and 10.7 Bi–Ti (2.97 to 3.23 Å) bonds per nm², for the two new faces together.", "The remaining notes are on the crystal's structure and ground state.", "The magnetic order is undecided, since the lowest states are too close to rank with confidence. DFT often gives a metal weak moments that the real one lacks, so this one's may not be real."], "on_the_method": {"known_error": "None applies, since it gives no value."}}, "run_times": {"this_property": ["The learned potential PET-OMat, first guess at the structure, which DFT may not use (16 atoms): 10 s on 4 vCPUs (AMD EPYC).", "The learned potential PET-OMat, screening and relaxations of candidate slabs, 3 runs (at most 96 atoms): from 94 s (1 face) to 2.7 min (12 faces) on 16 vCPUs (AMD EPYC), summing to 6.0 min.", "r²SCAN relaxation in a fixed cell, 3 runs (spin-polarised, cell with vacuum): from 6.9 min (32 atoms, 60 k-points, 6 steps) to 67 min (96 atoms, 18 k-points, 9 steps) on 16 vCPUs (AMD EPYC), summing to 1.7 h.", "r²SCAN relaxation in a fixed cell, 2 runs (spin-polarised, cell with vacuum, 7 steps): 39 min (32 atoms, 48 k-points) and 4.2 h (64 atoms, 24 k-points) on 32 vCPUs.", "r²SCAN single point, 8 runs (spin-polarised): from 75 s (16 atoms, 1,008 k-points) to 20 min (48 atoms, 72 k-points, cell with vacuum) on 16 vCPUs, summing to 47 min.", "r²SCAN single point, 2 runs (spin-polarised, cell with vacuum): 12 min (96 atoms, 36 k-points) and 2.1 h (64 atoms, 54 k-points) on 32 vCPUs (Intel Xeon).", "r²SCAN relaxation in a fixed cell, with its SCF unconverged, 2 runs (spin-polarised, cell with vacuum): 18 min (32 atoms, 48 k-points, 2 steps) and 45 min (64 atoms, 24 k-points) on 16 vCPUs (AMD EPYC).", "r²SCAN single point, with its SCF unconverged (64 atoms, 54 k-points, spin-polarised, cell with vacuum): 76 min on 16 vCPUs (AMD EPYC).", "Together these used 307 vCPU-hours.", "These runs were for 5 cuts of its faces together."]}}